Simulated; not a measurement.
{"formula": "BaB2Se4", "space_group": "Cccm", "property": "point defect", "of": {"defect": "Be on B's site"}, "method": {"name": "HSE06 supercell at one k-point, with the atoms held where r²SCAN+rVV10 left them after a search in PBEsol, and corrected for its size", "program": "VASP 6.6.1, with our DFT code for the band gap and the permittivities, and pydefect 0.10.1 for the correction", "known_error": "Only two deep acceptors' levels were checked, which were 0.06 and 0.13 eV deeper than measured; it binds localised holes less deeply than our study in r²SCAN, by up to 2 eV in the widest gaps."}, "notes": ["Charges from +1 to −1 were calculated, in a supercell of 56 atoms whose images lie 11.1 Å apart. There, at one mean-value k-point, away from Γ, VASP relaxed eight defect structures with PBEsol, and then, with r²SCAN+rVV10, the best at each charge that the defect held. A relaxation stops, often at its first step in the second functional, once it is predicted to gain under 4 meV more in the first or 8 meV in the second, and that gain is counted. One that runs out of steps may have up to 50 meV left. The size correction (after Kumagai and Oba) uses a static permittivity of 7.5 to 9.9 by axis.", "Only the nearest neighbours are listed, so longer bonds may be left out.", "The remaining notes are on the crystal's structure and ground state.", "The crystal lies 16 meV per atom above another structure of this formula, one built by analogy with a form of BaB₂S₄, in space group Cc.", "The gap in r²SCAN+rVV10 is typically 20 to 30% too narrow, by our tests."], "caution": "Some of these results are doubtful; see the notes after them.", "structure": {"cell": {"a": 5.542, "b": 11.079, "c": 11.089}, "sites": [["Ba", "4a", 0, 0, 0.25], ["B", "8l", 0.0002, 0.2517, 0], ["Se", "8k", 0.25, 0.25, 0.1393], ["Se", "8l", 0.2495, 0.8894, 0]], "relaxed_in": "r²SCAN+rVV10", "starting_structure": "a calculated one, made by putting other elements into a structure from the Materials Project or the Crystallography Open Database and relaxing it with the learned potential PET-OMat"}, "values": {"host_band_gap_eV": 2.54, "stable_charges": [0, -1], "further_charges_may_be_stable": true, "transition_levels": [{"charges": "0/-1", "above_valence_band_eV": null, "below_conduction_band_eV": null}]}, "ground_state": {"method": "r²SCAN+rVV10", "program": "our DFT code", "energy_above_hull_meV_per_atom": 16, "magnetic_order": "none"}, "notes_on_the_results": {"notes": ["VASP then ran HSE06 on three of the defect's structures and on the perfect cell, with the atoms held. Those are the states that were stable in r²SCAN or might become so, and the hybrid hasn't tested any other charge. The valence-band top is the perfect cell's highest level, moved by r²SCAN's step from its k-point to the true top, and the gap of 2.5 eV is HSE06's by our DFT code.", "As the Fermi level rises through the gap, the defect's charge goes from 0 to −1. (0/−1) isn't settled: at a charge of 0, the study in r²SCAN, with self-interaction taken out, traps its hole, and the hybrid binds it less than that study does, and by under 0.6 eV if at all, on a structure from that study. It isn't known whether the defect can turn positive.", "Counting from the valence-band top, the study from r²SCAN+rVV10's energies, in the same gap, has (0/−1) at 0.54 eV. That study's energy at a charge of 0 isn't plain r²SCAN's, whose self-interaction tends to spread a carrier. The trapped hole's energy is taken from its orbital, as calculated in the same structure without that carrier.", "At a charge of −1, it has 4 Se at 2.21 to 2.27 Å, where B had 4 Se at 2.07 Å.", "With self-interaction taken out, the study in r²SCAN traps a hole 0.54 eV from the valence-band top, at a charge of 0. Methods can differ by half an eV or more on such a carrier, even on one structure.", "These further numbers aren't settled. A state at a charge of 0 isn't counted, since a carrier is bound less than in r²SCAN with its self-interaction taken out. If it is counted, then by HSE06's own states, at 0 and −1, (0/−1) lies 0.26 eV above the valence-band top.", "No starting structure put a second hole into the first one's distortion, so a state with two may lie lower than any here, which would deepen its level or add one.", "HSE06 often makes so wide a gap too narrow, by a few tenths of an eV or, in the widest, by over 2 eV, so levels may lie further from one edge or both than is given, and one just inside the true gap may be missed."]}, "run_times": {"this_property": ["Our DFT code, r²SCAN single point, 2 runs (14 atoms): 9 s (24 k-points) and 20 s (144 k-points) on 4 vCPUs (AMD EPYC).", "Our DFT code, r²SCAN single point with band energies (14 atoms, 24 k-points, bands at 56 k-points): 12 s on 16 vCPUs (AMD EPYC).", "Our DFT code, r²SCAN single point with band energies, 2 runs (14 atoms): 12 s (81 k-points, bands at 4 k-points) and 13 s (24 k-points, bands at 8 k-points) on 4 vCPUs.", "Our DFT code, HSE06 single point with band energies (14 atoms, 24 k-points, bands at 1 k-point): 96 s on 16 vCPUs (Intel Xeon).", "Our DFT code, r²SCAN DFPT Γ-point phonons, permittivity and Born charges with their ground state (14 atoms, 48 k-points, further k-points of its own for the field's response): 2.6 min on 16 vCPUs (Intel Xeon).", "pydefect, finite-size charge corrections, 18 runs: 2 to 3 s each on 4 vCPUs (AMD EPYC), summing to 43 s.", "Its runs, timed or not, include those on the perfect crystal, and the semilocal search for the defect's structures."]}}